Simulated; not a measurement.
{"subject": "Segregation of F as an interstitial to the (11-21) twin boundary of TaN (WC type)", "series": ["Guests as interstitials at the (11-21) twin boundary of TaN (WC type), in which the guest changes", "F as an interstitial at the grain boundaries of TaN (WC type), in which the boundary changes"], "method": "Plane-wave PAW r²SCAN, at a cutoff of 570 eV, with no spin–orbit coupling, zero-point energy or entropy. The periodic cell has 176 sites and one guest for every 0.66 nm² of the boundary, 8.2 Å from its images. Its size is fixed, and its second boundary, whose atoms are held, is 14.7 Å away. The learned potential PET-MAD proposed forms at the boundary from 66 starts. r²SCAN relaxed 6 of those forms, mostly the likeliest to be lowest. The perfect crystal, in a cell of 128 sites, was searched likewise. Throughout, the perfect crystal included, the guest is an added atom. It may prefer another sort of site, which isn't compared here. A guest beside a vacancy wasn't tried, and a large one may lie lower there. Relaxations ran to 0.015 eV/Å, looser than the program's default, on 6 k-points with a Gaussian smearing of 0.25 eV. Each energy is a single point on 31 k-points, at a smearing of 0.15 eV, with a search for lower electronic states, extrapolated to no smearing. In those the program solves a few k-points and interpolates to the rest, which isn't its default, and the search's trials take a coarser mesh. The other cells' meshes are about as dense. The other methods are such single points on r²SCAN's lowest structures, scaled to their own volume of TaN: PBEsol (510 eV, lengths × 0.9954) and RPBE (510 eV, lengths × 1.0098). Neighbours are an element's atoms up to 1.25 times as far as its nearest. A segregation energy is a form's energy less that of the guest's lowest form in the perfect crystal, so a negative one means that the boundary binds it. The perfect crystal's lowest form was also relaxed in r²SCAN in a cell of 432 sites. That changes its lowest energy by -0.15 eV in r²SCAN, and the segregation energies count from there. PBEsol and RPBE take r²SCAN's change. Whether the guest would dissolve or precipitate isn't tested.", "known_errors": "In our tests on 6 cases in conducting compounds, twice the area moved the lowest segregation energy by 0.03 eV on average (3% of the mean size, and at most 0.05 eV), and the change in the work of separation by 0.02 eV on average (2% of the mean size, and at most 0.03 eV). Harder searches on other potentials found a form over 0.05 eV lower, in the bulk or at the boundary, in 1 of 20 random cases, and on the faces in 1 of 20. The wider cells were of NiAl, RuAl and TiN, the searches were in those, ZrN and TaN, and neither had a silicide or an antisite. An added guest in a conducting compound has many forms. ", "lab_check": "Too few measurements could be compared to pass or fail our segregation energies in conducting compounds. Against the only one, a loosely measured free energy in NiAl, r²SCAN bound the guest too strongly, by 438% of the measured size.", "clean_boundary": {"method": "r²SCAN", "crystal": "WC type", "disorientation_deg": 78.97, "energy_J_m2": 2.446, "excess_volume_A": 0.28, "work_of_separation_J_m2": 4.79, "roomiest_hole_radius_A": 1.85, "roomiest_hole_radius_in_the_bulk_A": 1.84, "repeat_in_coincidence_cells": 1, "found_by": "A search of 649 trials on interatomic potentials, ranked by the learned PET-MAD, varied the grains' slide, the boundary's number of atoms and its repeat, at the crystal's composition. r²SCAN relaxed the lowest candidates, and this is the lowest of those that ended soundly, or the simplest that ties with it."}, "in_the_perfect_crystal": [{"form": "interstitial", "r²SCAN": {"nearest_site_of_the_clean_cell_A": 1.7, "guest_to_neighbours_A": {"Ta": [1.91, 1.91, 1.91], "N": [2.32, 2.32, 2.32, 2.32, 2.32, 2.32]}, "guest_Voronoi_volume_A3": 8.2, "largest_move_of_the_host_A": 0.21, "guest_Bader_charge_e": -0.74}}], "at_the_boundary": [{"form": "interstitial, 0.7 Å from the plane", "such_places_per_nm2": 12.15, "r²SCAN": {"nearest_site_of_the_clean_cell_A": 1.34, "guest_to_neighbours_A": {"Ta": [1.96, 2.01, 2.04], "N": [2.21, 2.42, 2.48, 2.68, 2.73]}, "guest_Voronoi_volume_A3": 10.4, "largest_move_of_the_host_A": 0.96, "guest_Bader_charge_e": -0.77, "segregation_energy_eV": -1.11}}, {"form": "interstitial, 0.8 Å from the plane", "such_places_per_nm2": 12.15, "r²SCAN": {"nearest_site_of_the_clean_cell_A": 1.65, "guest_to_neighbours_A": {"Ta": [1.92, 1.94, 2.0], "N": [2.29, 2.3, 2.35, 2.36, 2.52]}, "guest_Voronoi_volume_A3": 9.2, "largest_move_of_the_host_A": 0.27, "guest_Bader_charge_e": -0.76, "segregation_energy_eV": -0.83}}, {"form": "interstitial, 1.8 Å from the plane", "such_places_per_nm2": 12.15, "r²SCAN": {"nearest_site_of_the_clean_cell_A": 1.34, "guest_to_neighbours_A": {"Ta": [1.99, 2.0, 2.06], "N": [2.28, 2.32, 2.35, 2.36, 2.45, 2.6]}, "guest_Voronoi_volume_A3": 9.4, "largest_move_of_the_host_A": 0.88, "guest_Bader_charge_e": -0.76, "segregation_energy_eV": -0.64}}, {"form": "on a site of N, whose atom it has pushed into a hole, 1.5 Å from the plane", "such_places_per_nm2": 12.15, "r²SCAN": {"site_without_the_guest": {"neighbours": "5 Ta at a mean 2.20 Å and 8 N at a mean 2.96 Å", "Voronoi_volume_A3": 11.6}, "guest_to_the_pushed_atom_A": 2.14, "guest_off_that_site_A": 0.44, "guest_to_neighbours_A": {"Ta": [1.97, 2.21, 2.27], "N": [2.14, 2.65, 2.67]}, "guest_Voronoi_volume_A3": 11.6, "largest_move_of_the_host_but_for_the_pushed_atom_A": 0.66, "guest_Bader_charge_e": -0.79, "segregation_energy_eV": -0.37}}, {"form": "interstitial, 3.4 Å from the plane", "such_places_per_nm2": 12.15, "r²SCAN": {"nearest_site_of_the_clean_cell_A": 1.64, "guest_to_neighbours_A": {"Ta": [1.92, 1.93, 1.94], "N": [2.29, 2.29, 2.32, 2.34, 2.35, 2.38]}, "guest_Voronoi_volume_A3": 8.4, "largest_move_of_the_host_A": 0.3, "guest_Bader_charge_e": -0.75, "segregation_energy_eV": -0.18}}, {"form": "interstitial, 0.4 Å from the plane", "such_places_per_nm2": 12.15, "r²SCAN": {"nearest_site_of_the_clean_cell_A": 1.31, "guest_to_neighbours_A": {"Ta": [1.96, 2.05, 2.07], "N": [2.02, 2.17, 2.38]}, "guest_Voronoi_volume_A3": 10.0, "largest_move_of_the_host_A": 0.75, "guest_Bader_charge_e": -0.79, "segregation_energy_eV": 0.35}}], "lowest_form": {"segregation_energy_eV": {"r²SCAN": -1.11, "PBEsol": -1.32, "RPBE": -1.35}, "agreement": "The methods agree on the sign. In r²SCAN, PBEsol and RPBE the boundary binds the guest. They span 0.24 eV, or 18% of the largest."}, "cohesion": {"method": "The cell is parted at a weak cut, though not the weakest, by 13 Å of vacuum, with a dipole correction, and relaxed. The change in the work of separation is the guest's energy on the faces less that in its lowest form at the boundary (Rice and Wang's measure), so a positive one strengthens it and a negative one embrittles it. This is ideal brittle parting, with no plasticity, and it matters only as far as the guest gathers there. r²SCAN relaxed 2 of the potential's forms on the faces.", "lab_check": "Too few measurements could be compared to pass or fail our changes to cohesion in conducting compounds. r²SCAN had the right sign for 0 of 2 guests that mechanical tests find to strengthen NiAl's boundaries, or for 2 of 2 with the guest left where the cut finds it. No other compound was checked.", "doubts": ["Some of these results are doubtful; see the notes after them."], "with_the_guest_in_its_lowest_form_on_or_just_under_either_face": {"form": "added, 2.0 Å beyond the outermost plane of a face that ends in Ta", "r²SCAN": {"guest_to_neighbours_A": {"Ta": [1.89]}, "largest_move_of_the_host_A": 0.11, "guest_Bader_charge_e": -0.72, "change_in_work_function_eV": 0.63, "segregation_energy_eV": -6.36}, "change_in_work_of_separation_eV_per_guest": {"r²SCAN": -5.25, "PBEsol": -5.16, "RPBE": -5.27}, "at_this_coverage": {"r²SCAN": {"J_m2": -1.28, "percent_of_the_clean_work": -26.7}}, "agreement": "The methods agree on the sign. In r²SCAN, PBEsol and RPBE it lowers the work of this parting, which may not be the easiest. They span 0.11 eV, or 2% of the largest."}, "with_the_guest_left_where_that_cut_finds_it": "the same form", "notes_on_the_results": {"doubts": ["In r²SCAN, on the faces, the cell without the guest is magnetic, which may be an artefact."]}}, "structure": {"about": "The lowest form at the boundary, relaxed in r²SCAN, in Å, from the guest outwards. The boundary is normal to z.", "cell": [[5.086, 6.474, 0.0], [-5.086, 6.474, 0.0], [0.0, 0.0, 29.35]], "atoms": "F 0.00 0.00 0.00; Ta 0.87 0.31 1.73; Ta -1.75 0.92 0.39; Ta 1.28 -0.49 -1.51; N -0.29 -1.95 -0.99; N -0.41 0.87 -2.22; N -0.10 2.27 0.99; N 2.35 -1.04 0.77; N 2.11 1.52 -0.84; N -0.06 -1.61 2.29; N -2.80 -1.01 0.77; Ta -1.23 -1.12 -2.70; Ta 1.23 -3.06 -0.18; Ta -1.75 -0.42 2.89; Ta -1.28 2.81 -1.50; N -3.05 1.61 -0.98; Ta 1.26 3.41 -0.12; N -0.04 0.89 3.56; Ta 1.27 2.11 -2.75; N -2.58 1.56 2.21; Ta -1.68 -2.97 1.56; N 2.49 1.61 2.33; Ta 3.78 0.17 -0.14; N 2.15 -2.38 -2.14; N 2.13 0.16 -3.41; Ta -3.78 -0.44 -1.35; Ta 0.82 2.88 2.89; Ta -1.26 -3.72 -1.42; Ta -1.67 3.58 1.57; N -2.94 -2.38 -2.05; N -0.23 -4.29 0.71; Ta 0.79 -1.08 4.19; Ta 3.34 -0.39 2.87; N -2.94 0.16 -3.39; Ta -1.25 1.45 -4.07; Ta -4.31 0.19 1.61; N -0.42 -3.08 -3.43; Ta 1.29 -1.79 -4.08; Ta 0.80 -3.63 2.80; N -0.41 -0.50 -4.71; N -0.39 3.41 -3.43; N -0.40 4.76 -0.84; Ta 3.85 -1.12 -2.75; N 2.49 -2.36 3.50; N -2.58 -2.35 3.52; Ta -1.75 2.17 4.17; Ta 1.26 -4.36 -2.80; N -0.06 4.84 2.34; N 2.50 0.22 4.85; N -2.59 0.23 4.83; Ta 1.29 0.79 -5.37; N -0.05 -3.02 4.82; Ta 0.80 1.50 5.50; Ta 3.83 1.45 -4.06; Ta 3.35 2.17 4.18; N 2.14 2.75 -4.70; N -0.06 3.45 4.85; Ta -1.75 -1.74 5.49; Ta -1.26 -2.45 -5.36; N -0.42 -5.66 -2.09; N -0.05 -0.45 6.14; Ta 1.31 4.70 -4.03; N -0.40 2.08 -6.02; N 2.13 -3.73 -4.73; N 2.14 -1.16 -6.02; N -0.05 -5.58 3.52; Ta -3.80 0.78 -5.37; Ta 3.33 -1.74 5.49; N 4.68 -0.50 -4.71; Ta -1.25 0.12 -6.67; N -2.95 -1.16 -6.01; Ta -1.25 4.03 -5.37; Ta 0.79 5.40 4.20; Ta -1.75 0.83 6.78; N 2.49 2.79 6.14; N -2.60 2.79 6.13; Ta 0.80 -2.41 6.78; Ta 0.80 -4.97 5.47; N -0.41 -4.40 -6.02; Ta 1.29 -3.11 -6.67; N -0.41 -1.82 -7.32; Ta 1.29 3.36 -6.66; Ta 3.34 0.83 6.79; Ta 3.83 0.13 -6.66; N -0.05 2.11 7.44; N 2.14 1.42 -7.32; N 2.49 -1.12 7.44; N -2.60 -1.12 7.44; Ta 0.79 4.07 6.79; N -2.95 1.41 -7.32; Ta 1.29 -0.54 -7.97; Ta 0.80 0.16 8.09; Ta -1.25 2.70 -7.97; N -0.05 6.03 6.14; N -0.05 -4.36 7.43; N -0.41 0.75 -8.62; N -0.40 4.65 -7.31; Ta -1.75 -3.07 8.09; Ta -3.80 -0.54 -7.96; Ta -1.26 -3.77 -7.96; N -0.05 -1.79 8.74; Ta -1.75 3.40 8.09; Ta -4.29 0.16 8.09; N 2.49 1.45 8.74; N 2.14 -2.49 -8.62; N -2.60 1.45 8.74; Ta -1.25 -1.20 -9.27; N -2.95 -2.49 -8.61; Ta -1.75 -0.51 9.39; Ta 1.29 2.04 -9.27; Ta 0.79 2.73 9.39; N -0.05 4.68 8.74; Ta 3.34 -0.51 9.39; N -0.05 0.77 10.04; Ta 3.83 -1.20 -9.27; Ta 0.80 -3.74 9.39; N 2.13 0.09 -9.91; N -2.95 0.09 -9.91; N -0.41 -5.73 -8.62; Ta 1.29 -4.44 -9.27; N -0.41 -3.15 -9.91; N -0.41 3.32 -9.91; N 2.49 -2.46 10.04; N -2.60 -2.46 10.04; Ta -1.25 1.38 -10.57; Ta 0.79 -1.18 10.69; Ta 1.29 -1.86 -10.57; Ta -1.75 2.06 10.69; N -0.41 -0.58 -11.23; Ta 3.83 1.38 -10.57; Ta 3.34 2.06 10.69; N -0.05 -5.70 10.04; Ta 1.29 4.62 -10.57; N 2.49 0.10 11.34; N -2.59 0.10 11.34; N 2.13 2.66 -11.23; N -0.05 -3.13 11.34; N -0.05 3.34 11.34; N -2.96 2.66 -11.23; Ta 0.79 5.30 10.69; Ta 1.28 0.71 -11.90; Ta 0.79 1.40 11.99; Ta -1.26 -2.53 -11.90; Ta -1.75 -1.84 11.99; Ta -3.80 0.71 -11.90; Ta 3.34 -1.84 11.99; Ta -1.26 3.94 -11.90; N -0.42 1.95 -12.44; N -0.04 -0.57 12.65; N 2.13 -1.29 -12.44; N -0.41 5.90 -11.23; N -2.96 -1.29 -12.44; Ta 0.79 -5.08 11.99; N 2.50 2.67 12.65; N -2.59 2.67 12.65; Ta -1.31 0.05 -13.13; N -0.42 -4.53 -12.44; Ta -1.74 0.71 13.32; Ta 1.23 -3.18 -13.13; Ta 0.80 -2.52 13.32; Ta 1.23 3.29 -13.13; Ta 3.78 0.05 -13.13; Ta 3.34 0.71 13.32; Ta 0.80 3.95 13.32; N -0.04 5.91 12.65; N -0.04 1.95 13.86; N -0.23 -1.91 -13.96; N 2.50 -1.29 13.86; N -2.59 -1.29 13.86; N 2.31 1.33 -13.96; N -2.77 1.33 -13.96; Ta 0.85 0.05 14.55; N -0.04 -4.53 13.86; N -0.23 4.56 -13.96; Ta -1.69 -3.18 14.55; Ta -1.69 3.29 14.55; Ta -4.23 0.05 14.55"}, "run_times": ["relaxations with the learned potential PET-MAD, which propose the guest's sites, 4 runs (128 to 176 atoms): 208 to 460 s each on 16 vCPUs (AMD EPYC, Intel Xeon).", "r²SCAN relaxation, 3 runs (128 to 129 atoms): 271 to 834 s each on 8 vCPUs (AMD EPYC, Intel Xeon).", "r²SCAN single point, with a search for lower electronic states, in the DFT code, 9 runs (128 to 177 atoms): 603 to 3,975 s each on 16 vCPUs (AMD EPYC, AMD EPYC 9755, Intel Xeon).", "PBEsol stresses of the perfect crystal, for its lattice, in the DFT code (2 atoms): 7 s on 16 vCPUs (AMD EPYC).", "PBEsol single point, with a search for lower electronic states, in the DFT code, 2 runs (128 to 129 atoms): 354 to 361 s each on 16 vCPUs (AMD EPYC, Intel Xeon).", "RPBE stresses of the perfect crystal, for its lattice, in the DFT code (2 atoms): 10 s on 16 vCPUs (AMD EPYC).", "RPBE single point, with a search for lower electronic states, in the DFT code, 2 runs (128 to 129 atoms): 419 to 709 s each on 16 vCPUs (AMD EPYC, Intel Xeon).", "r²SCAN relaxation, in which at least one calculation stopped for want of memory, 12 runs: 267 to 1,046 s each on 8 vCPUs (AMD EPYC, AMD EPYC 9755, Intel Xeon).", "r²SCAN relaxation, 11 runs (176 to 177 atoms): 331 to 2,313 s each on 16 vCPUs (AMD EPYC, Intel Xeon).", "r²SCAN relaxation, 6 runs (176 to 433 atoms): 28 to 118 s each on one H100.", "PBEsol single point, with a search for lower electronic states, in the DFT code, 4 runs (176 to 177 atoms): 31 to 75 s each on one H100.", "RPBE single point, with a search for lower electronic states, in the DFT code, 4 runs (176 to 177 atoms): 31 to 112 s each on one H100.", "r²SCAN single point, with a search for lower electronic states, in the DFT code, 6 runs (128 to 433 atoms): 42 to 269 s each on one H100."]}